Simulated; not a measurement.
{"formula": "Au2Sb", "space_group": "Cmcm", "property": "Mössbauer parameters", "of": {"nucleus": "121Sb"}, "method": {"name": "r²SCAN", "program": "dft", "known_error": "In our tests its isomer shifts missed 16 measured ones by 0.5 mm/s on average, and its quadrupole couplings missed 83 measured ones of various elements, three of them Sb's, by 10% in the median."}, "notes": ["The parameters are for atoms at rest. Velocities are for the γ ray of 37.13 keV. The coupling is eQVzz, for the ground level's tabulated quadrupole moment Q of −543 mb (Stone, IAEA, INDC(NDS)-0833, 2021).", "The isomer shift is against InSb, from the density at the nucleus by a straight line that is fitted to the measured shifts of 16 sites. In our tests that line put InSb itself at +0.47 mm/s, and not at zero. How well it ranks similar crystals hasn't been tested.", "Spin–orbit coupling is left out, which can move the gradients at and beside Au and Sb. In our tests it moved some heavy elements' by next to nothing, and Bi's in Bi₂Se₃ by over half."], "structure": {"cell": {"a": 3.727, "b": 11.815, "c": 5.676}, "sites": [["Au", "4a", 0, 0, 0], ["Au", "4c", 0, 0.3488, 0.25], ["Sb", "4c", 0, 0.6676, 0.25]], "relaxed_in": "r²SCAN", "starting_structure": "a calculated one from the Alexandria database"}, "values": {"sites": {"Sb": {"isomer_shift_mm_per_s": -3.0, "quadrupole_coupling_mm_per_s": 4.38, "Vzz_1e21_V_per_m2": -10.0, "asymmetry": 0.03, "Vzz_axis": "along c (towards a neighbouring Au)"}}}, "ground_state": {"method": "r²SCAN", "program": "dft", "energy_above_hull_meV_per_atom": 71, "magnetic_order": "none"}, "notes_on_the_results": {"notes": ["By Löwdin's projections, Sb's valence shell holds 1.88 s and 3.37 p electrons, of which the p orbital along the axis of Vzz holds 1.18 electrons, and the two across it 1.09 each on average. These counts move charge from anions to cations, so they compare only between sites with like neighbours, and to about 0.03 electron. In our tests an imbalance of under 0.2 electron followed the gradient poorly. In a few test crystals an s electron was worth about −19 mm/s of shift, and a p electron +1.", "The remaining notes are on the crystal's structure and ground state.", "Another structure of this formula, one from Alexandria in space group Pnma, lies 31 meV per atom below the crystal."]}, "run_times": {"this_property": ["r²SCAN single point with electric field gradients (6 atoms, 3,300 k-points): 20 s on 16 vCPUs (AMD EPYC).", "r²SCAN single point with electric field gradients (6 atoms, 1,536 k-points): 33 s on 4 vCPUs (AMD EPYC).", "r²SCAN single point (6 atoms, 756 k-points): 28 s on 4 vCPUs (AMD EPYC).", "Together these used 9.4 vCPU-minutes."]}}